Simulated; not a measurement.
{"formula": "CrTeSe", "space_group": "P3m1", "property": "electric field gradients and quadrupole couplings", "method": {"name": "r²SCAN+rVV10", "program": "dft", "known_error": "In our tests on 74 crystals, none a known magnet or with a U, 83 quadrupole couplings lay typically 10% from the measured ones, but small ones can be far off, and in four salts with nearly degenerate d orbitals Fe's Mössbauer splittings were mostly 1.6 to 3 times too large."}, "notes": ["The gradients are for atoms at rest. Vzz is the tensor's principal value of largest size. A coupling is the size of eQVzz/h, for the isotope's tabulated quadrupole moment Q (Stone, IAEA, INDC(NDS)-0833, 2021).", "Spin–orbit coupling is left out, which can move the gradients at and beside Te. In our tests it moved some heavy elements' by next to nothing, and Bi's in Bi₂Se₃ by over half.", "The gradients are those of the magnetic state, whose order, uneven filling of the orbitals or slight distortion can give a site a gradient or an asymmetry that the structure's symmetry forbids. Where it makes a site's atoms differ, the largest is given. An NQR line leaves out the hyperfine field of that order, which would split it.", "The remaining notes are on the crystal's structure and ground state.", "Without a U, r²SCAN+rVV10 can turn an insulating sulfide or selenide with moments into a metal, as r²SCAN did GaV₄S₈ in our tests, though most such metals had no gap in HSE06 either.", "r²SCAN+rVV10 can give a metal moments that are too large, or that the real one lacks, and can choose the wrong order.", "r²SCAN's large moments on Cr made several metals' volumes over 5% too large in our tests."], "caution": "Some of these results are doubtful; see the notes after them.", "values": {"sites": {"Cr": {"Vzz_1e21_V_per_m2": -0.7, "asymmetry": 0.0, "Vzz_axis": "along c", "isotope": "53Cr", "quadrupole_coupling_size_MHz": 2.54, "highest_NQR_line_MHz": 1.27}, "Te": {"Vzz_1e21_V_per_m2": -21.4, "asymmetry": 0.0}, "Se": {"Vzz_1e21_V_per_m2": -1.73, "asymmetry": 0.0}}}, "structure": {"cell": {"a": 3.62, "c": 6.16}, "sites": [["Cr", "1a", 0, 0, 0], ["Te", "1b", "1/3", "2/3", 0.2867], ["Se", "1c", "2/3", "1/3", 0.7874]], "relaxed_in": "r²SCAN+rVV10", "starting_structure": "a calculated one, made by putting other elements into a structure from the Materials Project or the Crystallography Open Database and relaxing it with the learned potential PET-OMat"}, "ground_state": {"method": "r²SCAN+rVV10", "program": "dft", "energy_above_hull_meV_per_atom": 75, "magnetic_order": "ferromagnetic"}, "notes_on_the_results": {"notes": ["By Löwdin's projections, Cr's d orbitals hold 4.89 electrons, and dxy + dx²−y² − (dxz + dyz)/2 − dz² is 0.00, with z along the axis of Vzz. These counts move charge from anions to cations, so they compare only between sites with like neighbours, and to about 0.03 electron. A positive imbalance makes Vzz more positive, but uneven p orbitals, which aren't counted, often outweigh it.", "At Te and Se, a coarser mesh of k-points may change the gradient by up to a quarter, or by 0.04 × 10²¹ V/m² where it is small."]}, "run_times": {"this_property": ["r²SCAN+rVV10 single point with electric field gradients, 2 runs (3 atoms, spin-polarised): 52 s (6,591 k-points) and 1.7 min (17,298 k-points) on 16 vCPUs (AMD EPYC).", "r²SCAN+rVV10 single point (3 atoms, 3,600 k-points, spin-polarised): 40 s on 16 vCPUs (AMD EPYC).", "Together these used 52 vCPU-minutes."]}}